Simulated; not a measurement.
{"series": "Cu adatoms on Ir(111), under strain", "what_changes": "the biaxial strain", "about": "These values are gathered from the members' own records, and the series may have further members that aren't given here. A pair of members is compared in the methods that have both. The methods disagree on it if two put it in opposite orders, each by more than any stated margin, and it's otherwise too close to tell if one is within that margin. Signs are counted likewise. A percentage is null where the mean size is within the margin. Agreement between methods doesn't show that they're right.", "quantities": [{"quantity": "barrier for hopping, in the easiest direction, in eV", "methods_and_checks": [{"for": ["3% of biaxial compression", "1.5% of biaxial compression", "1.5% of biaxial tension", "3% of biaxial tension"], "about": "Plane-wave PAW in the DFT code. Sites and paths were searched on a learned potential that was corrected to each member's first method, and were converged in every semilocal one, while any hybrid's values are single points. A barrier for hopping is the highest saddle on the lowest route that was found from the adatom's lowest site to a copy of it, less that site's energy. On flat faces, mostly of metals, r²SCAN+rVV10's barriers have a median error of 26% against 87 measurements, which misses our mark of 20%. No strained, capped, alloyed or partly covered metal was among them."}, {"for": ["no strain"], "about": "Plane-wave PAW in the DFT code. Sites and paths were searched on a learned potential that was corrected to each member's first method, and were converged in every semilocal one, while any hybrid's values are single points. A barrier for hopping is the highest saddle on the lowest route that was found from the adatom's lowest site to a copy of it, less that site's energy. On flat faces, mostly of metals, r²SCAN+rVV10's barriers have a median error of 26% against 87 measurements, which misses our mark of 20%."}], "members": [{"member": "3% of biaxial compression", "r²SCAN+rVV10": 0.151, "PBEsol": 0.149, "RPBE": 0.124}, {"member": "1.5% of biaxial compression", "r²SCAN+rVV10": 0.158, "PBEsol": 0.155, "RPBE": 0.129}, {"member": "no strain", "r²SCAN+rVV10": 0.164, "PBEsol": 0.16, "RPBE": 0.135}, {"member": "1.5% of biaxial tension", "note": "Its own record lists a doubt.", "r²SCAN+rVV10": 0.167, "PBEsol": 0.164, "RPBE": 0.138}, {"member": "3% of biaxial tension", "note": "Its own record lists a doubt.", "r²SCAN+rVV10": 0.166, "PBEsol": 0.168, "RPBE": 0.135}], "agreement": {"margin": 0.02, "all methods": {"on_each_member's_sign": {"agree": 5, "disagree": 0}, "on_each_pair's_order": {"agree": 0, "disagree": 0, "too_close_to_tell": 10}}, "PBEsol against r²SCAN+rVV10": {"on_each_member's_sign": {"agree": 5, "disagree": 0}, "on_each_pair's_order": {"agree": 0, "disagree": 0, "too_close_to_tell": 10}, "mean_difference": -0.002, "mean_absolute_difference_as_percent_of_the_mean_size": 1.7, "mean_absolute_difference_in_changes_between_members_as_percent_of_their_mean_size": null}, "RPBE against r²SCAN+rVV10": {"on_each_member's_sign": {"agree": 5, "disagree": 0}, "on_each_pair's_order": {"agree": 0, "disagree": 0, "too_close_to_tell": 10}, "mean_difference": -0.029, "mean_absolute_difference_as_percent_of_the_mean_size": 18.0, "mean_absolute_difference_in_changes_between_members_as_percent_of_their_mean_size": null}}}, {"quantity": "adsorption energy, in eV", "methods_and_checks": ["Plane-wave PAW in the DFT code. Sites and paths were searched on a learned potential that was corrected to each member's first method, and were converged in every semilocal one, while any hybrid's values are single points. An adsorption energy is from the clean slab and the free atom, and is negative where the atom binds. Against 26 measured adsorption energies of metal atoms, nearly all on metals, r²SCAN+rVV10's median error is 26% (0.53 eV; always guessing the measured median gives 15%), and it binds too strongly in 21. That misses our mark of 10%."], "members": [{"member": "3% of biaxial compression", "r²SCAN+rVV10": -3.574, "PBEsol": -3.484, "RPBE": -2.679}, {"member": "1.5% of biaxial compression", "r²SCAN+rVV10": -3.632, "PBEsol": -3.552, "RPBE": -2.717}, {"member": "no strain", "r²SCAN+rVV10": -3.656, "PBEsol": -3.586, "RPBE": -2.747}, {"member": "1.5% of biaxial tension", "note": "Its own record lists a doubt.", "r²SCAN+rVV10": -3.701, "PBEsol": -3.627, "RPBE": -2.796}, {"member": "3% of biaxial tension", "note": "Its own record lists a doubt.", "r²SCAN+rVV10": -3.778, "PBEsol": -3.703, "RPBE": -2.863}], "agreement": {"margin": 0.02, "all methods": {"on_each_member's_sign": {"agree": 5, "disagree": 0}, "on_each_pair's_order": {"agree": 10, "disagree": 0}}, "PBEsol against r²SCAN+rVV10": {"on_each_member's_sign": {"agree": 5, "disagree": 0}, "on_each_pair's_order": {"agree": 10, "disagree": 0}, "mean_difference": 0.0778, "mean_absolute_difference_as_percent_of_the_mean_size": 2.1, "mean_absolute_difference_in_changes_between_members_as_percent_of_their_mean_size": 9.6}, "RPBE against r²SCAN+rVV10": {"on_each_member's_sign": {"agree": 5, "disagree": 0}, "on_each_pair's_order": {"agree": 10, "disagree": 0}, "mean_difference": 0.908, "mean_absolute_difference_as_percent_of_the_mean_size": 24.7, "mean_absolute_difference_in_changes_between_members_as_percent_of_their_mean_size": 10.5}}}]}